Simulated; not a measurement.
{"formula": "NbVO4", "space_group": "I4_1md", "property": "electric field gradients and quadrupole couplings", "method": {"name": "r²SCAN+U (U = 1 eV on V)", "program": "dft", "known_error": "In our tests on 74 crystals, none a known magnet or with a U, 83 quadrupole couplings lay typically 10% from the measured ones, but small ones can be far off, and in four salts with nearly degenerate d orbitals Fe's Mössbauer splittings were mostly 1.6 to 3 times too large."}, "notes": ["The gradients are for atoms at rest. Vzz is the tensor's principal value of largest size. A coupling is the size of eQVzz/h, for the isotope's tabulated quadrupole moment Q (Stone, IAEA, INDC(NDS)-0833, 2021). A site's number counts its element's sites in the structure's order.", "The gradients are those of the magnetic state, whose order, uneven filling of the orbitals or slight distortion can give a site a gradient or an asymmetry that the structure's symmetry forbids. Where it makes a site's atoms differ, the largest is given. An NQR line leaves out the hyperfine field of that order, which would split it.", "The remaining notes are on the crystal's structure and ground state.", "In our tests on oxides, the gap in r²SCAN with a U missed measured ones by 0.5 eV on average, and was about as often too wide as too narrow.", "r²SCAN+U can choose the wrong magnetic order, or give one to a crystal that really has none."], "caution": "Some of these results are doubtful; see the notes after them.", "values": {"sites": {"Nb": {"Vzz_1e21_V_per_m2": -2.65, "asymmetry": 0.63, "Vzz_axis": "along c", "isotope": "93Nb", "quadrupole_coupling_size_MHz": 20.5, "highest_NQR_line_MHz": 3.3}, "V": {"Vzz_1e21_V_per_m2": -6.6, "asymmetry": 0.49, "isotope": "51V", "quadrupole_coupling_size_MHz": 8.3, "highest_NQR_line_MHz": 1.73}, "O1": {"Vzz_1e21_V_per_m2": 3.05, "asymmetry": 0.43, "isotope": "17O", "quadrupole_coupling_size_MHz": 1.89, "highest_NQR_line_MHz": 0.548}, "O2": {"Vzz_1e21_V_per_m2": -2.38, "asymmetry": 0.94, "isotope": "17O", "quadrupole_coupling_size_MHz": 1.47, "highest_NQR_line_MHz": 0.394}}}, "structure": {"cell": {"a": 6.623, "c": 6.069}, "sites": [["Nb", "4a", 0, 0, 0], ["V", "4a", 0, 0, 0.4876], ["O", "8b", 0, 0.2984, 0.4789], ["O", "8b", 0, 0.3019, 0.99]], "relaxed_in": "r²SCAN+U (U = 1 eV on V)", "starting_structure": "a guess, made by putting other elements into another crystal's structure, and relaxing or resizing it with learned potentials"}, "ground_state": {"method": "r²SCAN+U", "program": "dft", "energy_above_hull_meV_per_atom": 5, "magnetic_order": "ferromagnetic"}, "notes_on_the_results": {"notes": ["By Löwdin's projections, Nb's d orbitals hold 2.99 electrons, and dxy + dx²−y² − (dxz + dyz)/2 − dz² is +0.04, with z along the axis of Vzz. These counts move charge from anions to cations, so they compare only between sites with like neighbours, and to about 0.03 electron. A positive imbalance makes Vzz more positive, but uneven p orbitals, which aren't counted, often outweigh it.", "Where the asymmetry is near 1, Vzz's sign and axis say little.", "The remaining notes are on the crystal's structure and ground state.", "The crystal lies 5 meV per atom above another structure of this formula, one from OQMD in space group C2/m.", "The electrons with a U may settle in several states, and this is the lowest that a search found in this cell."]}, "run_times": {"this_property": ["r²SCAN+U single point with electric field gradients (12 atoms, 360 k-points, spin-polarised): 29 s on 4 vCPUs (AMD EPYC).", "r²SCAN+U single point (12 atoms, 360 k-points, spin-polarised): 72 s on 4 vCPUs (Intel Xeon).", "Together these used 6.7 vCPU-minutes."]}}